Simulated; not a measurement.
{"formula": "CaC2", "space_group": "I4/mmm", "property": "refractive index and optical absorption", "method": {"name": "r²SCAN by independent particles, moved to HSE06's gap, without excitons, local fields, phonons or spin–orbit coupling", "program": "dft", "known_error": "In our tests on 54 crystals with direct gaps over 1.2 eV, it missed the refractive index measured below the gap by 3% on average, while Abbe numbers were about a quarter too high, and absorption near the edge was often only half the measured."}, "notes": ["Local fields, which are strong in a molecule or a molecular ion, would lower the index most along its bonds, and can halve the birefringence.", "The onsets share the error of HSE06's gap. In our tests on 150 semiconductors to which it gave 1 to 4 eV, HSE06 missed the measured gap by 0.3 eV on average, and was up to about 1 eV too narrow in ionic ones.", "Coordinates of k are in the reciprocal axes of the conventional cell.", "The remaining notes are on the crystal's structure and ground state.", "The gap in r²SCAN is typically 20 to 30% too narrow, by our tests."], "caution": "Some of these results are doubtful; see the notes after them.", "values": {"refractive_index_at_long_wavelengths": 1.93, "electronic_permittivity": 3.74, "refractive_index_at_589_nm": 1.99, "refractive_index_at_589_nm_by_polarisation": {"across c": 1.86, "along c": 2.22}, "birefringence_at_long_wavelengths": 0.31, "birefringence_at_589_nm": 0.356, "abbe_number": 23, "onset_of_direct_absorption_at_1_per_μm_eV": 3.84, "onset_above_band_gap_eV": 1.23, "onset_of_direct_absorption_at_10_per_μm_eV": 4.36, "direct_absorption_at_589_nm_per_μm": 0, "efficiency_of_an_ideal_solar_cell_0.5_μm_thick_by_direct_absorption_percent": 0.1}, "measured": ["Measured: refractive index 1.75.", "Measured: refractive index 1.75 (tetragonal, at 589 nm, 298 K).", "Measured: refractive index 1.75 (tetragonal, at 589 nm, single value).", "Measured: size of the birefringence 0.05 (at 589 nm)."], "structure": {"cell": {"a": 3.867, "c": 6.392}, "sites": [["Ca", "2a", 0, 0, 0], ["C", "4e", 0, 0, 0.4021]], "relaxed_in": "r²SCAN", "starting_structure": "a calculated one from the Materials Project"}, "ground_state": {"method": "r²SCAN", "program": "dft", "energy_above_hull_meV_per_atom": 94, "magnetic_order": "none"}, "notes_on_the_results": {"notes": ["Every transition is moved up by 1.04 eV, which makes the least direct gap 3.75 eV, as in HSE06. The band gap in HSE06 is 2.61 eV, and without phonons nothing is absorbed between the two.", "The transition across r²SCAN's least direct gap, at the zone-boundary point k = (0.5, 0.5, 0), is forbidden or nearly so: its Kane energy 2|p|²/m is under 0.01 eV. The first transition at that point whose mean Kane energy is 1 eV or more lies 0.45 eV higher.", "Some polarisation reaches 1 per μm at 3.80 eV, and at 3.90 eV all of them do, a spread of 0.10 eV. By axis, it is first reached at 3.90 eV across c and 3.80 eV along c.", "Up to 11 eV, the mean ε₂, smoothed, has peaks of 3.9 at 6.9 eV and 5.2 at 10.2 eV.", "Sunlight (AM1.5G) offers 4.9 mA/cm² above the band gap of 2.61 eV, of which a film 500 nm thick on a mirror, with no reflection at its front, absorbs 0.1. With only the radiative loss of a perfect absorber with that gap, a film's efficiency would be 0.1%. That counts only direct absorption. With so indirect a gap a real film also absorbs with a phonon's help, as silicon does, and could be far more efficient."]}, "run_times": {"this_property": ["HSE06 single point with band energies (3 atoms, 6×6×6 k-mesh, bands at 3 k-points): 8 s on 16 vCPUs (AMD EPYC).", "r²SCAN single point with independent-particle optics, 2 runs (3 atoms, 7×7×7 k-mesh): 2 s (1 k-point for the optics, 11 empty bands) and 6 s (16 empty bands) on 4 vCPUs (AMD EPYC).", "Together these used 2.7 vCPU-minutes."]}}